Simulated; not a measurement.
{"formula": "LuBiO3", "space_group": "C2/c", "property": "surface energy and band edges", "of": {"face": "(2 0 -1)", "terminations": ["half a plane of O, with Lu at 1.09 Å beneath it as cut", "Bi, with O at 0.31 Å, half a plane of O at 0.55 Å and Lu at 0.69 Å beneath it as cut"]}, "method": {"name": "r²SCAN on a slab", "program": "dft"}, "notes": ["The cut isn't flat, but goes round some atoms.", "The cut breaks 8.1 Lu–O (2.22 to 2.29 Å) and 4.9 Bi–O (2.17 Å) bonds per nm², for the two new faces together.", "The slab's two sides differ, so its energy and stress are their means, and any pair of numbers is in the order of the terminations.", "The slab is bare and stoichiometric. A learned potential (PET-OMat) chose its cut.", "The values leave out spin–orbit coupling.", "The remaining notes are on the crystal's structure and ground state.", "With spin–orbit coupling a gap in r²SCAN is usually too narrow, so it needn't be nearer the real one than the gap without."], "caution": "Some of these results are doubtful; see the notes after them.", "values": {"mean_surface_energy_J_per_m2": null, "ionisation_energy_eV": null, "electron_affinity_eV": null}, "structure": {"cell": {"a": 10.25, "b": 6.096, "c": 10.459, "beta": 108.45}, "sites": [["Lu", "4c", 0.25, 0.25, 0], ["Lu", "4e", 0, 0.2497, 0.25], ["Bi", "8f", 0.1362, 0.1689, 0.6347], ["O", "8f", 0.0774, 0.1713, 0.0792], ["O", "8f", 0.1489, 0.0356, 0.8274], ["O", "8f", 0.1673, 0.4593, 0.368]], "relaxed_in": "r²SCAN", "starting_structure": "a calculated one from the Alexandria database", "slab": {"atoms": 80, "thickness_A": 20.2, "surface_cell": {"a": 6.1, "b": 10.54, "gamma": 73.2}}}, "ground_state": {"method": "r²SCAN", "program": "dft", "energy_above_hull_meV_per_atom": 31, "magnetic_order": "none"}, "notes_on_the_results": {"notes": ["As cut, the slab has an electric field inside, from a polar cut or from charge that passes between its sides, and it wasn't relaxed. Another termination of this face needn't have one. Such a field tilts a slab's levels, and makes its energy depend on its thickness. So its figures are unreliable, and none is given as a value.", "The remaining notes are on the crystal's structure and ground state.", "The crystal's relaxation began in space group Cc with 20 atoms in the primitive cell, and ended within 0.03 Å of the higher symmetry of space group C2/c.", "Without spin–orbit coupling, a wide gap in r²SCAN of an oxide of Bi is typically within about 10% of the measured edge of absorption."], "on_the_method": {"known_error": "None applies, since it gives no value."}}, "run_times": {"this_property": ["The learned potential PET-OMat, first guess at the structure, which DFT may not use (20 atoms): 17 s on 4 vCPUs (AMD EPYC).", "The learned potential PET-OMat, screening and relaxations of candidate slabs, 3 runs (at most 128 atoms): from 4.6 min (1 face) to 13 min (16 faces) on 16 vCPUs, summing to 25 min.", "r²SCAN relaxation in a fixed cell, 8 runs (cell with vacuum): from 45 s (60 atoms, 6 k-points, 8 steps) to 3.4 min (100 atoms, 6 k-points, 7 steps) on 16 vCPUs, summing to 16 min.", "r²SCAN single point, 17 runs: from 11 s (60 atoms, 3 k-points, cell with vacuum) to 12 min (80 atoms, 54 k-points, cell with vacuum) on 16 vCPUs, summing to 34 min.", "r²SCAN single point, 3 runs (20 atoms): from 38 s (40 k-points) to 48 s (48 k-points) on 4 vCPUs (Intel Xeon), summing to 2.1 min.", "r²SCAN single point with band energies, 3 runs (100 atoms, 8 k-points, bands at 22 k-points, cell with vacuum): 2.5 to 7.3 min each on 16 vCPUs, summing to 15 min.", "r²SCAN single point with band energies, 2 runs (20 atoms, bands at 1 k-point): 16 s (18 k-points) and 19 s (24 k-points) on 4 vCPUs (Intel Xeon).", "HSE06 single point with band energies (20 atoms, 18 k-points, bands at 4 k-points): 20 s on 16 vCPUs (AMD EPYC).", "HSE06 single point, 3 runs (60 atoms, cell with vacuum): from 75 s (3 k-points) to 5.7 min (6 k-points) on 16 vCPUs, summing to 11 min.", "Together these used 27 vCPU-hours.", "These runs were for 6 cuts of its faces together."]}}